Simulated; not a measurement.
{"fragment": "SiCl3", "formula": "SiCl3", "face": "Rh(111)", "about": "Part of a network of reactions for the thermal atomic layer deposition of Rh on itself. The slab was cut from the crystal at rev-vdW-DF2's lattice (a = 3.811 Å), and is 6.6 Å thick, with its lowest 50% of atoms held. In rev-vdW-DF2's tests of this slab with Cl, CO and an adatom, a finer k-mesh than the energies' moved an energy of adsorption by up to 0.01 eV (0.6%), a wider cell (where the site was the same) by 0.04 eV (2.1%), and more held layers by 0.06 eV (3.0%), where the percentages are of those energies' mean size. The clean slab has no moment in rev-vdW-DF2, but r²SCAN+rVV10 has a magnetic state that is 3 meV an atom lower, which isn't used.", "method": "Plane-wave PAW DFT. rev-vdW-DF2 made the structures and vibrations, from starts that learned potentials proposed, and r²SCAN+rVV10, optB88-vdW and RPBE are single points on those structures. optB88-vdW is close kin to rev-vdW-DF2, so their agreement shows little, and RPBE has no dispersion, so it binds large fragments too weakly. A star marks what is adsorbed. Each fragment is alone in its cell on a clean face, where a film that grows is crowded and rough. Energies are electronic, with no zero-point energy unless they say so. The slab is Rh64, with its lowest 32 atoms held, in a cell of 1.01 nm² by 22.5 Å, with a dipole correction. Its k-mesh is 2×2 shifted for structures and 3×3 shifted for energies, which are extrapolated from a Gaussian smearing of 0.2 eV. Each energy had a search for lower electronic states. rev-vdW-DF2's also tested for a magnet, and the other methods have spin only where it found one. Free molecules and solids were relaxed in rev-vdW-DF2 too, in cells and meshes of their own, and each method has one cutoff for them and the slab. Atoms count as bonded within 1.22 times the sum of their covalent radii plus 0.1 Å, and hollows of different stacking aren't told apart. Wavenumbers are with the slab held still, so by the reduced mass the stretch of a bond to one of its atoms is too low, by up to about half where that atom is much the lighter.", "search": "The learned potential PET-MAD relaxed 112 starts, which were made by docking it at random sites. It then tried 64 changes to the lowest. Another learned potential relaxed 144 more starts. DFT relaxed 5 of the proposed structures.", "known_errors": ["Against 9 binding energies of H, O and small molecules on Ru, Rh and Ir, derived from measurements, the mean absolute error was 0.33 eV (29% of the mean size) in rev-vdW-DF2, 0.49 (43%) in r²SCAN+rVV10, 0.33 (29%) in optB88-vdW and 0.29 (25%) in RPBE. In rev-vdW-DF2, all of them were too strong. RPBE's error is mostly that of NH₃ and two alkanes, which it binds too weakly or not at all. In rev-vdW-DF2, 7 differences between them of over 0.2 eV (0.61 on average) were 25% off, and 100% had the right sign. So rev-vdW-DF2 missed our pass mark (0.2 eV and 25%, with differences under 50% off and 85% right in sign). Trends between faces are barely tested. No measured case had a halogen, a precursor or a large ligand, or was on Mo or a compound.", "A random 75 early fragments were searched again, about three times as hard and from another seed. In rev-vdW-DF2 that found a state over 0.1 eV lower (3% of a mean formation energy) in 6 of them, by at most 0.8 eV. The larger ones among them had had about 50 to 65 starts on PET-MAD, where later ones have 112."], "first_starts_that_became_something_else_on_PET-MAD": {"SiCl2* + Cl*": 27, "SiCl* + 2 Cl*": 3, "3 Cl* + Si*": 1}, "formation_energy_eV": {"reaction": "3 HCl(g) + SiH4(g) → SiCl3* + 3.5 H2(g)", "rev-vdW-DF2": -4.22, "r²SCAN+rVV10": -4.64, "optB88-vdW": -4.27, "RPBE": -2.77, "range": "1.87 eV, 47% of their mean size (0.42 eV without RPBE)", "signs": "agree"}, "in_rev-vdW-DF2": {"bonded": "Cl to 1 Rh (×2); Si to 3 Rh", "bonds_to_the_slab_Å": {"Cl1–Rh(s)": [2.52], "Si2–Rh(s)": [2.24, 2.95, 2.95], "Cl3–Rh(s)": [2.52]}, "own_bonds_Å": {"Cl1–Si2": 2.17, "Si2–Cl3": 2.17, "Si2–Cl4": 2.07}, "bader_charge_e": 0.14, "bader_charges_e": {"Cl1": -0.62, "Si2": 2.1, "Cl3": -0.62, "Cl4": -0.71}, "work_function_eV": {"clean": 5.43, "with_it": 5.38}, "d_band_centre_of_the_bonded_atoms_when_clean_eV": -1.77, "largest_move_of_a_slab_atom_Å": 0.09, "wavenumbers_cm-1": "37 48 49 84 123 156 168 170 262 383 409 526", "poses_and_their_eV_above_it_on_the_structures_mesh": [["Cl to 1 Rh (×2); Si to 3 Rh", 0.0], ["Si to 3 Rh; Cl to 1 Rh (×2)", 0.0], ["Si to 1 Rh; Cl to 1 Rh", 0.09]], "structure_Å": "Cl1 0.00 0.00 2.57; Si2 0.39 -2.10 2.16; Cl3 -1.62 -2.81 2.57; Cl4 1.45 -2.71 3.83; Rh(s) -0.28 -0.11 0.08; Rh(s) 1.09 -2.50 0.07; Rh(s) -1.66 -2.51 0.07"}, "run_times": ["a search for a fragment's poses with the learned potential PET-MAD (68 atoms): 389 s on 16 vCPUs (AMD EPYC).", "relaxations with a learned potential, and not DFT (68 atoms): 6 s on one shared H100.", "rev-vdW-DF2 relaxation of a slab, 6 runs (64 to 68 atoms): 27 to 702 s each on 16 vCPUs (AMD EPYC, Intel Xeon).", "rev-vdW-DF2 single point on a slab, with a search for lower electronic states, 4 runs (64 to 68 atoms): 21 to 460 s each on 16 vCPUs (AMD EPYC, Intel Xeon).", "r²SCAN+rVV10 single point on a slab, with a search for lower electronic states, 2 runs (64 to 68 atoms): 103 to 197 s each on 16 vCPUs (AMD EPYC, Intel Xeon).", "optB88-vdW single point on a slab, with a search for lower electronic states, 2 runs (64 to 68 atoms): 43 to 142 s each on 16 vCPUs (AMD EPYC, Intel Xeon).", "RPBE single point on a slab, with a search for lower electronic states, 2 runs (64 to 68 atoms): 26 to 30 s each on 16 vCPUs (AMD EPYC).", "rev-vdW-DF2 force constants of an adsorbate by finite differences in the DFT code (68 atoms): 254 s on 16 vCPUs (AMD EPYC)."]}